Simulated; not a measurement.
{"material": "amorphous SiO₂/largely crystalline HfO₂ with an oxide layer of Ce, at 10.9×10¹⁴ cations/cm²", "family": "thinner and thicker dipole layers between amorphous silica and largely crystalline hafnia", "design": {"dopant": "Ce", "codopant": null, "share": 50, "cations": 12}, "added_cations_1e14_per_cm2": {"Ce": 10.88}, "method": "Learned potentials made this structure. NEP89 quenched the two films, and PET-MAD relaxed them, and then, with every mass set to 25 u, melted the middle of the stack at 5000 K, held it at 3200 K for 4.5 ps, cooled it to 1400 K in 9 ps and then to 100 K, and relaxed it. r²SCAN at 500 eV (PAW, Γ point, dipole correction) then relaxed it for up to 12 steps, towards 0.12 eV/Å. Atoms tagged 0 stayed where the potentials put them, and those tagged 2 moved as one body. The undoped stacks' and crystalline oxides' values were calculated beforehand in the DFT code, with the same PAW files. A threshold shift is the vacuum step of a blank, which is the same stack with a layer of HfO₂, less this stack's. The blank's layer has as many cations as this one. What HSE06 adds to the blank is taken from a blank with eight. No cell was tested for whether bonds still join the silica to the hafnia.", "check_against_measurements": "At this dose the method failed its check. With La, Al and Y, mean shifts from the blank were 0.37 V off, where predicting no shift gives 0.29, though the three came out in the measured order. From the stack with no layer, which wasn't the check's zero, they were 0.20 V off. The measured values were interpolated or scaled from other doses, and the other elements and quantities are unchecked at this one. No measured shift was compared for Ce.", "limits": "There is no silicon channel, gate metal or fixed charge, and the layer was put at the interface by hand. The potentials have no explicit long-range electrostatics. PET-MAD's energies favour large dipoles more than r²SCAN's do, so it probably exaggerates differences between layers. The slab's free faces can set its gap. The melt's height is fixed by an assumed volume for each oxide, which the added thickness mostly repeats.", "note": "This is one small glass. Its step scatters from glass to glass by 0.6 to 1.2 V, depending on the layer, so only the mean of many is a prediction. A state's shares are as the DFT code divides it among the atoms, and another division would give other shares.", "zero_of_the_shifts": "The blank only adds HfO₂ to HfO₂, which should shift nothing, yet its vacuum step lies 0.41 ± 0.05 V from that of the stack with no layer, for an unknown cause. So the zero of these shifts is unsure by about that much, and those from the blank were mostly more negative than the measured ones.", "threshold_shift_of_all_cells_V": {"mean": -0.742, "standard_error": 0.063, "cells": 125, "mean_from_the_stack_with_no_layer": -0.341}, "r2SCAN": {"vacuum_step_hafnia_less_silica_eV": -0.958, "slab_gap_eV": 1.533, "highest_filled_state_shares": {"Si": 0.02, "O": 0.84, "Hf": 0.0, "Ce": 0.14}, "lowest_empty_state_shares": {"Si": 0.0, "O": 0.04, "Hf": 0.0, "Ce": 0.96}, "threshold_shift_V": -1.117, "largest_force_left_eV_per_angstrom": 0.071, "dopants": {"Ce": {"effective_coordination_number": 4.53, "oxygen_bond_angstrom": 2.193, "share_of_its_oxygens_on_Si": 0.43, "share_of_its_oxygens_on_Hf": 0.52}}, "Si_O_Si_bridges": 37, "oxygens_on_one_Si": 22, "O_O_bonds": 0}, "structure_from_the_learned_potentials": {"cell_angstrom": [10.5, 10.5, 31.0], "elements": "Si Si Si O O Si O Si O O O O O Si O Si O Si O O O Si O O Si O O O O O Si Si Si O Si Si O Si O O O O Si O Si O O O O O Si Si O O O Si Si O O O Si O O Si O O O O O O O O Hf O O O Hf O O O O O O O O O O O Hf Hf O O O O Hf O Hf Hf Hf Hf Hf O O O O Hf O Hf O Hf Hf O O O O Hf O O Hf O Hf Hf Hf O O Hf Hf O Hf Hf O O O O Hf O O O O O O O O O O O O O O O Ce Ce O O O O O O Ce O Ce O Ce O Ce O Ce O O Ce O O Ce Ce O Ce O O Ce O", "tags": "100000100111101010100010000011111100110000011010001111111110111101101000122212212212222111111221112121211212122211211122211221112212212111221221111111111111111111111111111111111111", "positions_angstrom": [[3.459, 4.907, 11.168], [4.351, 6.326, 8.79], [2.448, 8.462, 7.941], [2.838, 4.144, 6.101], [7.627, 9.33, 5.243], [5.653, 1.527, 7.69], [3.789, 9.971, 10.929], [7.677, 0.293, 5.938], [6.146, 0.677, 6.371], [5.782, 1.951, 18.149], [5.4, 0.822, 15.429], [3.799, 6.349, 10.338], [8.109, 8.36, 18.067], [7.079, 5.138, 6.043], [0.345, 10.368, 11.195], [1.261, 4.443, 6.351], [2.601, 6.487, 19.99], [0.442, 7.311, 6.292], [2.412, 1.356, 9.673], [1.574, 8.473, 6.558], [0.241, 3.421, 5.55], [9.214, 2.897, 5.866], [9.06, 5.138, 11.926], [8.537, 1.519, 5.207], [8.112, 7.9, 5.873], [5.745, 7.101, 8.632], [7.882, 7.853, 7.494], [10.353, 6.924, 7.743], [0.343, 6.18, 10.043], [9.952, 2.494, 12.335], [0.09, 7.561, 9.231], [9.451, 10.124, 10.485], [7.486, 8.987, 12.458], [2.103, 4.314, 10.463], [7.291, 6.694, 8.483], [4.309, 4.074, 6.78], [7.688, 3.113, 11.033], [7.346, 2.379, 18.357], [3.362, 9.729, 8.289], [4.557, 2.524, 7.092], [8.149, 4.062, 5.482], [8.451, 0.153, 7.355], [8.473, 1.536, 8.224], [9.503, 8.654, 9.728], [3.533, 0.24, 9.539], [7.405, 5.312, 7.635], [1.48, 8.377, 9.228], [3.285, 7.091, 7.855], [7.002, 2.208, 8.294], [9.685, 7.836, 5.439], [3.613, 5.642, 14.335], [7.876, 6.212, 11.585], [7.888, 6.488, 9.966], [4.722, 4.016, 10.817], [10.153, 3.632, 10.077], [5.866, 9.861, 14.888], [9.175, 3.558, 11.426], [9.093, 0.955, 9.592], [0.1, 10.049, 19.963], [4.376, 4.826, 8.214], [1.587, 9.301, 14.132], [7.763, 3.186, 17.034], [2.131, 8.122, 13.124], [0.771, 4.673, 9.568], [0.984, 4.418, 7.971], [5.025, 0.894, 9.069], [3.122, 2.273, 15.269], [9.368, 2.627, 7.464], [6.503, 5.765, 12.265], [7.318, 6.586, 5.309], [1.026, 5.926, 5.713], [5.529, 4.662, 5.854], [1.318, 9.878, 21.657], [3.797, 6.412, 23.971], [6.284, 1.166, 25.73], [3.797, 9.911, 23.972], [6.407, 2.989, 21.61], [6.327, 6.412, 23.773], [1.08, 6.408, 23.794], [7.642, 4.59, 21.909], [6.284, 4.663, 25.727], [3.485, 1.158, 25.79], [8.085, 4.735, 14.633], [8.724, 8.16, 25.793], [1.039, 4.658, 25.75], [6.284, 8.168, 25.723], [9.054, 2.905, 23.978], [7.604, 1.338, 21.63], [6.424, 10.061, 21.656], [3.883, 8.134, 20.35], [9.349, 5.129, 18.478], [10.4, 4.667, 22.154], [7.292, 9.603, 13.98], [6.326, 9.919, 23.769], [2.336, 6.409, 25.373], [10.481, 10.257, 16.912], [1.351, 6.431, 21.722], [9.117, 4.683, 20.439], [10.172, 1.157, 24.273], [9.179, 0.958, 20.416], [7.577, 9.91, 25.358], [2.411, 4.658, 21.83], [1.081, 9.91, 23.792], [10.115, 2.839, 20.319], [4.952, 3.102, 20.232], [2.336, 2.907, 25.373], [5.088, 4.734, 22.101], [10.169, 4.656, 24.276], [0.101, 6.22, 20.183], [7.577, 6.41, 25.36], [2.336, 9.909, 25.374], [9.053, 9.908, 23.976], [10.488, 8.164, 22.058], [2.382, 1.139, 21.727], [6.329, 2.908, 23.77], [1.206, 2.891, 21.637], [4.71, 4.592, 14.936], [5.157, 1.178, 22.086], [7.577, 2.906, 25.359], [3.484, 8.159, 25.79], [4.915, 4.661, 24.254], [3.65, 4.664, 20.189], [6.396, 6.259, 21.667], [1.081, 2.903, 23.791], [3.8, 2.91, 23.974], [3.837, 1.078, 13.848], [8.599, 4.949, 16.688], [2.389, 3.014, 19.974], [4.914, 8.163, 24.252], [4.916, 1.161, 24.253], [2.602, 9.71, 19.928], [1.04, 8.16, 25.75], [8.723, 4.656, 25.791], [2.568, 8.166, 21.938], [10.17, 8.159, 24.275], [8.149, 9.53, 20.826], [10.413, 1.046, 22.162], [0.083, 4.977, 16.182], [1.04, 1.161, 25.75], [8.726, 1.156, 25.792], [3.283, 4.614, 18.072], [9.054, 6.409, 23.981], [3.483, 4.661, 25.788], [5.426, 8.135, 22.054], [4.621, 9.608, 13.843], [8.266, 1.086, 18.643], [3.97, 8.127, 18.2], [7.916, 6.601, 20.402], [6.195, 8.773, 16.045], [0.062, 8.81, 14.411], [4.408, 2.756, 16.687], [0.154, 6.041, 14.11], [8.199, 10.074, 11.52], [5.173, 6.396, 20.016], [0.66, 7.742, 17.772], [8.356, 7.559, 12.472], [6.692, 5.905, 16.847], [3.143, 1.079, 17.905], [6.017, 7.613, 17.94], [5.699, 1.428, 12.921], [4.046, 8.159, 12.171], [1.955, 0.247, 13.429], [9.439, 8.064, 19.767], [2.327, 5.96, 15.242], [9.11, 8.995, 16.112], [4.583, 6.979, 14.14], [1.954, 9.692, 17.582], [8.842, 6.989, 15.579], [0.831, 4.597, 13.264], [5.756, 2.24, 11.168], [2.402, 9.409, 15.547], [5.267, 9.755, 20.052], [1.344, 1.728, 11.605], [3.808, 1.218, 19.97], [6.09, 8.541, 11.809], [1.456, 5.765, 17.672], [3.291, 5.404, 12.694], [3.314, 2.224, 12.284], [6.595, 6.04, 14.494], [7.512, 3.321, 19.729]]}, "structure_after_r2SCAN": {"cell_angstrom": [10.5, 10.5, 31.0], "elements": "Si Si Si O O Si O Si O O O O O Si O Si O Si O O O Si O O Si O O O O O Si Si Si O Si Si O Si O O O O Si O Si O O O O O Si Si O O O Si Si O O O Si O O Si O O O O O O O O Hf O O O Hf O O O O O O O O O O O Hf Hf O O O O Hf O Hf Hf Hf Hf Hf O O O O Hf O Hf O Hf Hf O O O O Hf O O Hf O Hf Hf Hf O O Hf Hf O Hf Hf O O O O Hf O O O O O O O O O O O O O O O Ce Ce O O O O O O Ce O Ce O Ce O Ce O Ce O O Ce O O Ce Ce O Ce O O Ce O", "tags": "100000100111101010100010000011111100110000011010001111111110111101101000122212212212222111111221112121211212122211211122211221112212212111221221111111111111111111111111111111111111", "positions_angstrom": [[3.518, 4.86, 11.132], [4.351, 6.326, 8.79], [2.448, 8.462, 7.941], [2.838, 4.144, 6.101], [7.627, 9.33, 5.243], [5.653, 1.527, 7.69], [3.916, 9.79, 10.913], [7.677, 0.293, 5.938], [6.146, 0.677, 6.371], [6.156, 1.424, 18.114], [5.684, 0.697, 15.376], [3.837, 6.322, 10.346], [8.482, 7.831, 17.938], [7.079, 5.138, 6.043], [0.525, 10.46, 11.076], [1.261, 4.443, 6.351], [3.067, 6.007, 19.977], [0.442, 7.311, 6.292], [2.611, 1.368, 9.855], [1.574, 8.473, 6.558], [0.241, 3.421, 5.55], [9.214, 2.897, 5.866], [9.113, 5.06, 11.952], [8.537, 1.519, 5.207], [8.112, 7.9, 5.873], [5.745, 7.101, 8.632], [7.882, 7.853, 7.494], [10.353, 6.924, 7.743], [0.357, 6.164, 10.047], [9.869, 2.342, 12.275], [0.101, 7.552, 9.233], [9.587, 10.171, 10.478], [7.69, 8.947, 12.418], [2.144, 4.31, 10.443], [7.291, 6.694, 8.483], [4.309, 4.074, 6.78], [7.662, 3.134, 10.974], [7.703, 1.935, 18.277], [3.362, 9.729, 8.289], [4.557, 2.524, 7.092], [8.149, 4.062, 5.482], [8.451, 0.153, 7.355], [8.473, 1.536, 8.224], [9.558, 8.688, 9.733], [3.61, 0.16, 9.592], [7.405, 5.312, 7.635], [1.498, 8.346, 9.23], [3.285, 7.091, 7.855], [7.002, 2.208, 8.294], [9.685, 7.836, 5.439], [3.857, 5.422, 14.306], [7.996, 6.197, 11.525], [7.994, 6.47, 9.913], [4.764, 3.961, 10.771], [10.199, 3.598, 10.096], [6.109, 9.702, 14.898], [9.166, 3.474, 11.395], [9.088, 0.961, 9.592], [0.543, 9.569, 19.847], [4.376, 4.826, 8.214], [1.766, 9.122, 14.076], [8.011, 2.834, 16.978], [2.332, 7.941, 13.088], [0.79, 4.657, 9.569], [0.984, 4.418, 7.971], [5.081, 0.827, 9.053], [3.375, 2.037, 15.34], [9.368, 2.627, 7.464], [6.572, 5.818, 12.146], [7.318, 6.586, 5.309], [1.026, 5.926, 5.713], [5.529, 4.662, 5.854], [1.723, 9.404, 21.574], [4.193, 5.926, 23.875], [6.68, 0.68, 25.634], [4.193, 9.425, 23.877], [6.815, 2.503, 21.519], [6.723, 5.926, 23.677], [1.476, 5.922, 23.698], [8.037, 4.097, 21.83], [6.68, 4.177, 25.632], [3.881, 0.672, 25.695], [8.215, 4.275, 14.588], [9.12, 7.674, 25.698], [1.435, 4.172, 25.654], [6.68, 7.682, 25.627], [9.45, 2.419, 23.883], [8.016, 0.856, 21.496], [6.866, 9.571, 21.556], [4.29, 7.652, 20.336], [9.604, 4.782, 18.383], [10.79, 4.195, 22.059], [7.501, 9.44, 13.984], [6.722, 9.433, 23.673], [2.732, 5.923, 25.278], [10.702, 9.621, 17.004], [1.752, 5.94, 21.636], [9.505, 4.205, 20.353], [10.568, 0.671, 24.178], [9.596, 0.47, 20.281], [7.973, 9.424, 25.262], [2.815, 4.165, 21.792], [1.477, 9.424, 23.697], [10.528, 2.37, 20.197], [5.362, 2.63, 20.138], [2.732, 2.421, 25.278], [5.483, 4.276, 21.989], [10.565, 4.17, 24.18], [0.586, 5.643, 20.026], [7.973, 5.924, 25.265], [2.732, 9.423, 25.278], [9.45, 9.422, 23.881], [10.896, 7.66, 21.91], [2.781, 0.67, 21.641], [6.725, 2.422, 23.675], [1.599, 2.412, 21.539], [4.946, 4.307, 14.778], [5.574, 0.671, 21.968], [7.973, 2.42, 25.264], [3.88, 7.673, 25.694], [5.311, 4.175, 24.158], [4.06, 4.176, 20.169], [6.822, 5.789, 21.583], [1.477, 2.417, 23.696], [4.196, 2.424, 23.879], [4.04, 0.919, 13.836], [8.826, 4.611, 16.586], [2.8, 2.564, 19.897], [5.31, 7.677, 24.156], [5.313, 0.675, 24.158], [3.038, 9.235, 19.896], [1.436, 7.674, 25.655], [9.119, 4.17, 25.696], [2.976, 7.694, 21.903], [10.566, 7.673, 24.18], [8.572, 9.067, 20.658], [10.8, 0.564, 22.048], [0.318, 4.574, 16.057], [1.437, 0.675, 25.655], [9.123, 0.67, 25.696], [3.673, 4.15, 18.0], [9.45, 5.923, 23.886], [3.879, 4.175, 25.693], [5.822, 7.66, 21.981], [4.823, 9.409, 13.927], [8.692, 0.677, 18.501], [4.294, 7.707, 18.141], [8.438, 6.167, 20.474], [6.515, 8.698, 16.103], [0.196, 8.782, 14.276], [4.752, 2.416, 16.728], [0.474, 5.594, 14.042], [8.454, 10.1, 11.63], [5.655, 5.988, 19.905], [1.16, 7.191, 17.828], [8.53, 7.52, 12.373], [6.982, 5.625, 16.719], [3.503, 0.612, 17.861], [6.329, 7.346, 17.884], [5.856, 1.178, 12.82], [4.308, 8.005, 12.205], [2.173, 0.089, 13.44], [9.882, 7.554, 19.615], [2.564, 5.621, 15.242], [9.262, 8.689, 15.932], [4.817, 6.76, 14.198], [2.269, 9.248, 17.596], [9.17, 6.602, 15.362], [1.06, 4.094, 13.124], [5.76, 2.156, 11.144], [2.542, 9.085, 15.519], [5.726, 9.227, 19.939], [1.431, 1.786, 11.748], [4.237, 0.727, 19.901], [6.288, 8.609, 11.731], [1.73, 5.223, 17.651], [3.406, 5.321, 12.68], [3.501, 2.161, 12.384], [6.823, 5.667, 14.387], [7.9, 2.864, 19.647]]}, "run_times": ["melt and quench of 2 cells with the learned potential PET-MAD, 64 runs (180 atoms): 2,544 to 5,465 s each on 4 vCPUs (AMD EPYC, Intel Xeon).", "r²SCAN relaxation, 127 runs (180 atoms): 558 to 12,392 s each on 16 vCPUs (AMD EPYC, Intel Xeon).", "HSE06 single point, 4 runs (180 atoms): 775 to 987 s each on 16 vCPUs (AMD EPYC, Intel Xeon)."]}